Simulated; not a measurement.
{"formula": "La3Cu2Al2", "space_group": "Immm", "property": "optical response and colour of a metal", "method": {"name": "r²SCAN", "program": "dft", "known_error": "In our tests on 21 metals, its reflectance near 633 nm missed the measured one by 4 percentage points in the median, but by 19 to 28 in copper, TiN and AuAl₂, and in an earlier test by 38 in VN."}, "notes": ["The spectrum is that of independent particles, without local fields or spin–orbit coupling. The free electrons' damping isn't calculated, but taken as 0.1 eV. The transitions between bands are smeared by 0.1 eV, and their lifetimes, which would smooth peaks and dips, are left out.", "A reflectance is a flat surface's at normal incidence, and the colour is that of its mirror reflection in daylight. They and ε are means over polarisations. The film is free-standing and has that mean ε, and the sunlight is AM1.5G. The sphere is far smaller than the wavelength, and a value for a range is a mean over photon energy.", "r²SCAN puts the filled d bands of Cu too high, so any transitions from them begin too low, in a true metal by some tenths of an eV. r²SCAN misplaces the f levels of La, so the transitions from or to them are unreliable.", "The lowest plasmon is taken as the first energy at which ε₁ rises through zero with an ε₂ under 2, or under 5 if that zero is sharp. The strongest peak of energy loss can lie far higher. Over 8 eV ε₁ often grazes zero, so the plasmon can be many eV wide, and another zero could have counted. Its energy hasn't been tested against measurement."], "structure": {"cell": {"a": 3.832, "b": 4.554, "c": 20.001}, "sites": [["La", "2a", 0, 0, 0], ["La", "4j", 0.5, 0, 0.3116], ["Cu", "4i", 0, 0, 0.4352], ["Al", "4j", 0.5, 0, 0.1324]], "relaxed_in": "r²SCAN", "starting_structure": "a calculated one from the Alexandria database"}, "values": {"unscreened_plasma_energy_of_free_electrons_eV": 2.71, "least_unscreened_plasma_energy_over_polarisations_eV": 2.08, "polarisation_of_plasmon_and_onset": "along a", "lowest_plasmon_eV": 12.18, "interband_onset_eV": null, "reflectance_percent": {"450 nm": 54, "550 nm": 58, "633 nm": 59, "650 nm": 60}, "permittivity_at_633_nm": {"ε1": -6.3, "ε2": 17}, "interband_ε2": {"0.5 eV": 82, "0.75 eV": 57, "1 eV": 39, "1.25 eV": 31, "1.5 eV": 26, "2 eV": 16, "3 eV": 9.2, "5 eV": 6.4}, "plasmonic_quality_−ε1/ε2_at_633_nm": 0.38, "colour_CIELAB": {"L*": 81, "a*": -1, "b*": 4, "C*": 4}, "sunlight_absorbed_by_an_opaque_piece_percent": 38, "daylight_through_a_10_nm_film_percent": 28, "width_of_hyperbolic_range_eV": 0.0, "absorption_of_a_small_sphere_in_water_um2_per_um3": {"400 to 700 nm": 22, "700 to 1350 nm": 5.0}, "mean_interband_ε2_from_800_to_2500_nm": 44}, "ground_state": {"method": "r²SCAN", "program": "dft", "energy_above_hull_meV_per_atom": 79, "magnetic_order": "none"}, "notes_on_the_results": {"notes": ["The free electrons' plasma energy is 2.71 eV (3.1 along a, 2.8 along b and 2.1 along c). The plasmon is given for light polarised along a, where the crystal conducts best. With the transitions between bands, the lowest plasmon lies at 12.18 eV, where that polarisation's ε₁ rises through zero and ε₂, with the free electrons' part, is 0.42.", "For light polarised along a, the ε₂ of the transitions between bands is already over 1 at 0.3 eV, the lowest energy that is looked at, so no onset is given. A clear window, in which it stays under 1 just above the plasmon, is looked for only where the plasmon lies under 5 eV.", "At 633 nm, depending on the polarisation, it reflects 57% along a, 60% along b and 61% along c, a contrast of 4 points.", "The absorption of a small sphere of it in water has no strong, clear peak between 0.5 and 5 eV, but rises to 73 μm² per μm³ by 5 eV. The sphere's plasmon needs ε₁ near −3.5 and a small ε₂.", "From 4.27 eV to 4.89 eV, ε₁ is negative for one polarisation and positive for another, and that is the widest of several such stretches. But to count as hyperbolic it has to be larger in size than ε₂ in both, and no such range is 0.05 eV wide. Within that stretch it comes nearest at 4.64 eV, where ε is −2.3 + 5.6i along a, 0.63 + 6.6i along b and 0.90 + 6.5i along c."]}, "run_times": {"this_property": ["r²SCAN single point with independent-particle optics (7 atoms, 400 k-points, 125 bands, k·p interpolation between the k-points): 3.0 min on 4 vCPUs (Intel Xeon)."]}}